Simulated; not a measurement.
{"formula": "CuPtTeO6", "space_group": "C2/c", "property": "lattice thermal conductivity", "of": {"temperature_K": 600}, "method": {"name": "the phonons' Boltzmann equation with three-phonon, four-phonon and isotope scattering but none by spins, and wave-like tunnelling between branches, on forces from r²SCAN", "program": "The DFT code, phono3py 4.13 and FourPhonon 1.3, with our own scripts for the force constants", "known_error": "In our test of r²SCAN near 300 K on 44 crystals that are bonded in three dimensions, it lay typically 13% above single crystals' measured values and 50% above polycrystals', and one in ten was off by a factor of 2. None of those was a metal or a magnet, or held hydrogen."}, "notes": ["The crystal is taken as perfectly ordered, and any mixing of its elements on one kind of site, as in a solid solution, would usually lower the conductivity, and greatly if their masses differ widely.", "The conductivity is a mean over directions, for the perfect lattice as it is at 0 K, whether or not that survives to this temperature.", "The force constants were fitted to the forces in 20 randomly displaced supercells, with Born charges found by perturbation theory with PBEsol+U, on the crystal as relaxed in that, with a U of 7 eV on Cu.", "The forces are those of the antiferromagnetic state that was calculated, at 0 K. Heat that the spins carry is left out, and so is their scattering of phonons. That scattering would lower the lattice's part, above all where the spins are disordered. In our test at 300 K, MnF₂, MnO and MnTe, and NiO and Fe₂O₃ with a U, came out at 0.7 to 1.4 times their measured conductivities, but Cr₂O₃ at 3.4 times.", "The strongest bonds set the cubic forces' share, which says little of a loosely held atom.", "The carriers' medians are weighted by the heat that each mode carries, and that of the free path needn't be the product of the other two. These medians follow whichever modes still carry the heat, so more scattering can raise them.", "The carriers' speed along a direction is only its part that way, and the figures that name no direction are of the mean.", "Branches are counted from the lowest at each wavevector.", "The phonons' mesh has 350 wavevectors, and a listed mode's share of the heat is that of all its equivalent wavevectors together. The modes nearest Γ also stand for the longer waves that the mesh misses, so their shares, and those of the lowest frequencies, depend on the mesh. The four-phonon rates are sampled at random, so the lifetime and share of a mode that is scattered mostly that way can be far off.", "Tunnelling between branches is in the conductivity, and is left out of the shares of the heat and of the medians.", "The heat capacity and the diffusivity too are the vibrations' alone.", "Wavevectors q are in the reciprocal axes of the conventional cell.", "The values leave out spin–orbit coupling.", "The remaining notes are on the crystal's structure and ground state.", "r²SCAN binds monovalent Cu in oxides too weakly against divalent Cu and the metal, by about 0.1 eV for each Cu atom in our test against measurement. So it makes Cu₂O unstable against CuO and Cu, though the real one is stable.", "r²SCAN can choose the wrong magnetic order, or give one to a crystal that really has none."], "caution": "The crystal's structure or ground state is in some doubt; see the notes after the results.", "values": {"conductivity_W_per_m_K": 4.8, "conductivity_by_axis_W_per_m_K": {"a": 5.5, "b": 6.2, "c": 2.5}, "principal_conductivities_W_per_m_K": [2.4, 5.8, 6.2], "isotopically_pure_conductivity_W_per_m_K": 4.8, "conductivity_in_100_nm_grains_W_per_m_K": 3.8, "conductivity_by_axis_within_one_100_nm_grain_W_per_m_K": {"a": 4.4, "b": 4.7, "c": 2.1}, "frequency_below_which_heat_is_carried_in_100_nm_grains_cm-1": {"50%": 77, "90%": 230}, "percent_of_heat_by_the_lowest_three_branches_in_100_nm_grains": 50, "lattice_thermal_diffusivity_mm2_per_s": 1.4, "isochoric_heat_capacity_MJ_per_m3_K": 3.35, "heat_carriers": {"median_free_path_nm": 18, "median_speed_km_per_s": 2.8, "median_lifetime_ps": 5.8, "percent_of_heat_capacity_that_carries_half_the_heat": 1.2}, "heat_carriers_along_the_best_direction": {"median_speed_km_per_s": 2.3, "median_lifetime_ps": 5.8, "percent_of_heat_capacity_that_carries_half_the_heat": 0.69}, "heat_carriers_along_the_worst_direction": {"median_speed_km_per_s": 1.3, "median_lifetime_ps": 6.1, "percent_of_heat_capacity_that_carries_half_the_heat": 0.74}, "frequency_below_which_heat_is_carried_cm-1": {"50%": 70, "90%": 201}, "percent_of_heat_by_frequency_cm-1": {"0 to 50": 30, "50 to 100": 43, "100 to 150": 13, "150 to 200": 4, "200 to 250": 4, "250 to 300": 2, "over 300": 4}, "percent_of_heat_by_branch": {"1": 15, "2": 26, "3": 15, "4": 9, "5": 10, "6": 2, "7 to 54": 22}, "modes_that_carry_the_most_heat": [{"branch": 2, "at": "q = (0, 1/5, 0)", "equivalent_wavevectors": 2, "frequency_cm-1": 24, "speed_km_per_s": 3.1, "lifetime_ps": 75, "percent_of_heat": 3.3}, {"branch": 3, "at": "q = (0, 1/5, 0)", "equivalent_wavevectors": 2, "frequency_cm-1": 49, "speed_km_per_s": 6.3, "lifetime_ps": 18, "percent_of_heat": 3.2}, {"branch": 2, "at": "q = (1/7, 1/5, 0)", "equivalent_wavevectors": 4, "frequency_cm-1": 42, "speed_km_per_s": 3.4, "lifetime_ps": 30, "percent_of_heat": 3.1}, {"branch": 2, "at": "q = (1/7, 0, 0)", "equivalent_wavevectors": 2, "frequency_cm-1": 28, "speed_km_per_s": 3.2, "lifetime_ps": 37, "percent_of_heat": 2.2}, {"branch": 2, "at": "q = (0, 1/5, 1/5)", "equivalent_wavevectors": 4, "frequency_cm-1": 35, "speed_km_per_s": 3.8, "lifetime_ps": 18, "percent_of_heat": 2.1}, {"branch": 1, "at": "q = (0, 1/5, 1/5)", "equivalent_wavevectors": 4, "frequency_cm-1": 28, "speed_km_per_s": 2.9, "lifetime_ps": 29, "percent_of_heat": 1.9}, {"branch": 4, "at": "q = (1/7, 1/5, 0)", "equivalent_wavevectors": 4, "frequency_cm-1": 70, "speed_km_per_s": 5.5, "lifetime_ps": 6.4, "percent_of_heat": 1.7}, {"branch": 3, "at": "q = (1/7, 0, −1/5)", "equivalent_wavevectors": 2, "frequency_cm-1": 50, "speed_km_per_s": 5.2, "lifetime_ps": 11, "percent_of_heat": 1.5}], "heat_capacity_weighted_anharmonic_linewidth_percent_of_frequency": 2.1, "cubic_forces_at_classical_thermal_displacements_percent_of_harmonic": 19, "four_phonon_percent_of_heat_carrying_phonons_scattering": 17, "tunnelling_percent_of_conductivity": 9}, "structure": {"cell": {"a": 5.277, "b": 8.661, "c": 8.958, "beta": 96.06}, "sites": [["Cu", "4a", 0, 0, 0], ["Pt", "4e", 0, 0.3263, 0.25], ["Te", "4e", 0, 0.6626, 0.25], ["O", "8f", 0.1304, 0.4989, 0.1344], ["O", "8f", 0.1551, 0.1797, 0.6322], ["O", "8f", 0.1687, 0.1675, 0.1272]], "relaxed_in": "r²SCAN", "starting_structure": "a calculated one from the Alexandria database"}, "ground_state": {"method": "r²SCAN", "program": "dft", "energy_above_hull_meV_per_atom": 22, "magnetic_order": "antiferromagnetic"}, "notes_on_the_results": {"notes": ["The direction of the lowest principal value lies 11° from c.", "The conductivity would be 26% higher without four-phonon scattering, and 1% lower in the relaxation-time approximation.", "Our own correction for the longest sound waves, which phono3py's mesh samples poorly, gives 11% of the conductivity.", "The grains' walls are taken to scatter every phonon. The conductivity in grains includes 0.42 W/(m K) of tunnelling, which was calculated again with the walls' scattering added to the modes' widths. The values by axis within one grain include tunnelling.", "Tunnelling isn't calculated again for the mean values without four-phonon scattering and with one isotope of each element, but is held at 0.42 W/(m K).", "By the fitted force constants, the lowest optical mode at Γ is 54 cm⁻¹, moving the atoms mostly along b, with 50% of its kinetic energy on Pt, 29% on Te and 22% on O; and the lowest mode of the waves that double the cell, at q = (0, 0, 1/2), is 29 cm⁻¹, moving the atoms mostly along b, with 43% of its kinetic energy on Pt, 28% on Te and 21% on O. Under 40 cm⁻¹ the fit can be off by tens of cm⁻¹, and can hide a weak instability. A mode can be low because its atoms are heavy, so these shares needn't show which atom is held most loosely.", "A separate calculation of its harmonic spectrum, by frozen waves, found no imaginary mode at its own wavevectors.", "The remaining notes are on the crystal's structure and ground state.", "The crystal's relaxation began in space group P-31c with 18 atoms in the primitive cell, and didn't keep that symmetry.", "Against the structure on which the magnetic orders were first compared, the lowest one's relaxation strains the crystal by up to 7.3% and shifts atoms by up to 0.12 Å.", "Without a U, the gap in r²SCAN of a compound with moments on an open d shell can be several times too narrow."]}, "run_times": {"this_property": ["Drawing of randomly displaced supercells: 6 s on 4 vCPUs (AMD EPYC).", "r²SCAN single point, 23 runs (spin-polarised): from 68 s (216 atoms, 2 k-points) to 14 min (360 atoms, 2×2×2 k-mesh) on 16 vCPUs (AMD EPYC), summing to 1.7 h.", "r²SCAN single point (360 atoms, 2×2×2 k-mesh, spin-polarised): 12 min on 32 vCPUs (Intel Xeon).", "PBEsol+U single point, 4 runs (spin-polarised): from 18 s (18 atoms, 196 k-points) to 2.6 min (72 atoms, 64 k-points) on 16 vCPUs (AMD EPYC), summing to 4.2 min.", "PBEsol+U search for the lowest filling of the orbitals (72 atoms, 6 k-points, spin-polarised, light settings): 3.4 min on 16 vCPUs (AMD EPYC).", "PBEsol+U relaxation, 2 runs (72 atoms, spin-polarised): 2.1 min (60 k-points, 2 steps) and 3.2 min (30 k-points, 9 steps) on 16 vCPUs (AMD EPYC).", "PBEsol+U single point with band energies, 3 runs (18 atoms, 196 k-points, spin-polarised): from 22 s (bands at 30 k-points) to 66 s (bands at 308 k-points) on 16 vCPUs (AMD EPYC), summing to 1.9 min.", "PBEsol+U DFPT permittivity and Born charges with their ground state (18 atoms, 196 k-points, further k-points of its own for the field's response, spin-polarised): 3.7 min on 16 vCPUs (AMD EPYC).", "phono3py and FourPhonon, phonon Boltzmann transport with three-phonon scattering and randomly sampled four-phonon processes, after a fit of force constants to given forces (18 atoms, 350 three-phonon q-points): 4.0 min on 16 vCPUs (Intel Xeon).", "Together these used 41 vCPU-hours."]}}